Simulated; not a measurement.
{"material": "amorphous Sn₇₉W₁₃Ga₈ oxide", "family": "amorphous oxide semiconductors", "design": {"base": "Sn", "second": "W", "second_percent": 13, "third": "Ga", "third_percent": 8, "fourth": null, "fourth_percent": 0}, "nominal_atomic_percent": {"Ga": 2.59, "O": 67.64, "Sn": 25.57, "W": 4.21}, "method": "One cell of this glass, which learned potentials quenched from the melt and DFT then relaxed. One cell's values scatter about the glass's. Springs kept the hot anions from pairing. So fast a quench leaves more disorder than a real glass has, and the composition may really crystallise or unmix. VASP then calculated the cells in r²SCAN+rVV10 at one k-point, without spin. A cell counts as relaxed if no force is over 0.15 eV/Å. A learned potential proposes how the ions follow a strain or a field, and directions in which it slides are pinned. That can leave one cell's modulus a fifth too high. The moduli are Voigt's averages, an upper bound. Neighbours are counted within 1.32 times the cation's usual distance to its three nearest anions, and their means are over the cations. The mean bond length averages each kind of bond's median. The formation energy is from the elements' crystals and molecules, whose runs had their own cutoff and k-meshes, with no correction. The electrons' responses are plain r²SCAN's. ε∞ is from our DFT code, by perturbation theory on a 3×3×3 mesh, with the cells as VASP had relaxed them. The ions' part of κ is VASP's, with Born charges from a finite field at one k-point. The spectrum is VASP's, of independent electrons on a 3×3×3 mesh, with the empty bands raised by HSE06's shift. Tauc's line is fitted where α is 30,000 to 200,000 per cm, and no gap is given where it ends well below the cells' lowest transitions. The index is at 633 nm, from our DFT code's ε∞, with that spectrum's dispersion.", "check_against_measurements": {"summary": "Against measurements on dense films and bulk glasses of oxides and oxynitrides, this method's mean error, and its root-mean-square error in a change, were: density 1% low and 5% (45 cases); Young's modulus 18% low and 21% (29 cases); index 1% high and 3% (34 cases); dielectric constant κ 3% low and 37% (76 cases); Tauc gap 13% low and 23% (31 cases, and 1 with no value). Over amorphous materials of all sorts, they were 1% high and 2% for 50 bond lengths, and 1% high and 13% for 53 coordination numbers. No formation energy or thermal conductivity was compared. Those cases had ε∞ from VASP's finite field at one k-point, so the index and κ with our DFT code's ε∞ haven't been compared with measurements.", "properties": {"density": {"bar": "met", "least_change_taken_as_resolved": "12%"}, "Young's modulus": {"bar": "missed, with an error in a change of 21% (23% among films), against a bar of 11% and 64% for predicting no change", "least_change_taken_as_resolved": "26%"}, "refractive index": {"bar": "missed, with an error in a change of 4.1% among films, against a bar of 3.5% and 19% for predicting no change", "least_change_taken_as_resolved": "7%"}, "dielectric constant κ": {"bar": "missed, with an error in a change of 37% (45% among films), against a bar of 15% and 90% for predicting no change", "least_change_taken_as_resolved": "57%"}, "mean bond length": {"bar": "missed, with an error in a change of 2.7% among films, against a bar of 2% and 22% for predicting no change", "least_change_taken_as_resolved": "4%"}, "mean coordination number": {"bar": "missed, with an error in a change of 13% (15% among films), against a bar of 10% and 69% for predicting no change", "least_change_taken_as_resolved": "17%"}}}, "atoms_in_the_cell": {"Ga": 2, "O": 68, "Sn": 25, "W": 5}, "density_g_per_cm3": 6.4, "youngs_modulus_gpa": 118.707, "mean_coordination": 5.656, "mean_bond_length_angstrom": 2.025, "formation_energy_ev_per_atom": -1.838, "static_dielectric_constant": 13.037, "refractive_index": 2.077, "tauc_gap_ev": 3.087, "bulk_modulus_gpa": 100.974, "shear_modulus_gpa": 45.514, "electronic_dielectric_constant": 4.12, "hse06_gap_between_levels_at_gamma_ev": 2.695, "failures": [], "structure_from_the_learned_potential": {"cubic_cell_side_angstrom": 11.017, "positions_angstrom": {"Ga": [[6.025, 9.166, 0.727], [0.621, 8.812, 4.723]], "O": [[0.69, 10.598, 5.385], [9.5, 8.498, 10.239], [5.112, 2.279, 5.18], [9.738, 3.483, 3.751], [5.748, 0.637, 7.169], [4.984, 9.986, 2.049], [6.45, 5.158, 9.258], [4.186, 7.665, 8.306], [10.457, 9.878, 8.213], [5.187, 7.439, 0.017], [2.978, 8.938, 0.493], [1.862, 10.973, 10.109], [5.241, 10.162, 10.369], [10.356, 5.513, 5.589], [7.448, 10.636, 1.008], [6.405, 4.877, 1.043], [2.678, 0.793, 1.777], [2.775, 6.339, 0.87], [8.835, 10.135, 3.131], [1.067, 6.985, 3.665], [6.913, 2.529, 8.375], [6.196, 1.988, 10.904], [0.761, 1.258, 8.022], [4.771, 9.096, 6.223], [7.008, 7.797, 9.012], [0.205, 1.416, 3.034], [6.895, 5.977, 6.631], [0.693, 7.839, 0.42], [10.032, 7.12, 7.903], [3.58, 7.87, 3.376], [4.629, 2.583, 2.376], [7.353, 3.507, 6.037], [8.142, 5.594, 3.896], [6.458, 10.522, 4.326], [1.926, 7.961, 5.891], [5.864, 4.397, 3.88], [9.884, 8.112, 4.81], [1.865, 2.872, 9.895], [8.811, 4.591, 7.926], [10.617, 10.43, 0.619], [7.747, 10.804, 8.79], [9.409, 1.946, 6.986], [3.475, 10.64, 4.607], [4.667, 6.625, 5.615], [7.434, 8.051, 0.98], [1.903, 8.44, 9.006], [3.055, 5.434, 9.4], [7.623, 8.528, 6.654], [0.466, 5.154, 10.463], [0.823, 4.706, 7.807], [1.275, 9.51, 3.095], [4.959, 4.269, 7.366], [2.67, 4.724, 5.77], [8.737, 10.653, 6.082], [7.906, 1.566, 4.474], [9.858, 2.662, 0.957], [9.729, 7.544, 2.068], [10.64, 5.152, 2.172], [7.205, 2.51, 2.227], [2.975, 10.922, 7.498], [2.523, 1.99, 4.71], [4.025, 1.171, 9.762], [6.591, 8.011, 4.045], [3.248, 5.063, 3.284], [3.136, 2.424, 7.565], [8.713, 5.709, 10.64], [1.53, 3.43, 1.707], [4.102, 3.778, 0.146]], "Sn": [[1.846, 0.429, 3.545], [3.358, 7.348, 10.18], [10.323, 6.314, 0.48], [8.595, 8.973, 8.469], [2.888, 4.458, 7.686], [2.177, 4.51, 0.154], [2.013, 7.936, 1.984], [9.087, 9.323, 1.217], [5.899, 7.662, 7.268], [10.041, 6.314, 3.709], [2.848, 6.419, 4.687], [7.362, 0.558, 2.788], [0.39, 9.43, 10.098], [7.753, 3.508, 3.973], [3.951, 1.015, 6.089], [7.572, 1.387, 6.483], [8.138, 9.239, 4.812], [3.91, 3.428, 4.101], [6.344, 6.124, 4.64], [6.947, 6.48, 10.742], [3.633, 10.835, 0.446], [6.061, 0.725, 9.277], [2.969, 8.945, 7.288], [4.87, 9.303, 4.033], [10.498, 0.344, 6.79]], "W": [[10.259, 5.455, 7.375], [6.71, 4.25, 7.736], [5.594, 3.268, 1.004], [10.83, 3.045, 2.294], [2.248, 1.42, 8.985]]}}, "structure_relaxed_by_dft": {"cubic_cell_side_angstrom": 10.989, "positions_angstrom": {"Ga": [[6.003, 9.131, 0.713], [0.61, 8.778, 4.723]], "O": [[0.693, 10.572, 5.385], [9.481, 8.473, 10.217], [5.094, 2.265, 5.155], [9.726, 3.485, 3.759], [5.716, 0.614, 7.152], [4.995, 9.995, 2.048], [6.426, 5.133, 9.241], [4.171, 7.636, 8.289], [10.435, 9.863, 8.189], [5.174, 7.41, 0.025], [2.997, 8.925, 0.5], [1.877, 10.931, 10.082], [5.225, 10.128, 10.315], [10.321, 5.51, 5.589], [7.43, 10.626, 0.976], [6.438, 4.873, 1.055], [2.634, 0.763, 1.786], [2.767, 6.327, 0.882], [8.801, 10.116, 3.115], [1.063, 6.944, 3.656], [6.89, 2.51, 8.342], [6.22, 1.994, 10.867], [0.735, 1.28, 8.024], [4.753, 9.076, 6.216], [6.986, 7.779, 8.996], [0.165, 1.386, 3.022], [6.882, 5.965, 6.612], [0.701, 7.835, 0.413], [9.981, 7.132, 7.885], [3.57, 7.853, 3.367], [4.647, 2.495, 2.357], [7.337, 3.499, 6.013], [8.12, 5.586, 3.887], [6.432, 10.505, 4.327], [1.914, 7.928, 5.886], [5.849, 4.371, 3.844], [9.847, 8.088, 4.788], [1.862, 2.85, 9.916], [8.777, 4.577, 7.911], [10.588, 10.425, 0.609], [7.729, 10.755, 8.76], [9.371, 1.96, 6.959], [3.449, 10.607, 4.606], [4.641, 6.602, 5.6], [7.423, 8.021, 0.996], [1.889, 8.414, 8.981], [3.068, 5.411, 9.381], [7.606, 8.501, 6.631], [0.488, 5.144, 10.44], [0.83, 4.715, 7.8], [1.248, 9.478, 3.089], [4.94, 4.265, 7.32], [2.643, 4.707, 5.742], [8.722, 10.626, 6.059], [7.885, 1.556, 4.45], [9.83, 2.668, 0.936], [9.721, 7.536, 2.068], [10.606, 5.131, 2.16], [7.217, 2.52, 2.207], [2.952, 10.901, 7.492], [2.489, 1.991, 4.699], [4.03, 1.195, 9.743], [6.557, 7.986, 4.039], [3.28, 5.054, 3.249], [3.125, 2.428, 7.549], [8.711, 5.701, 10.583], [1.541, 3.421, 1.745], [4.117, 3.8, 0.193]], "Sn": [[1.81, 0.418, 3.555], [3.348, 7.327, 10.16], [10.305, 6.306, 0.473], [8.584, 8.934, 8.439], [2.895, 4.456, 7.655], [2.189, 4.494, 0.177], [2.008, 7.926, 1.979], [9.064, 9.309, 1.209], [5.884, 7.647, 7.254], [10.011, 6.294, 3.693], [2.836, 6.388, 4.663], [7.316, 0.553, 2.768], [0.39, 9.42, 10.067], [7.743, 3.501, 3.965], [3.93, 1.015, 6.077], [7.536, 1.375, 6.457], [8.112, 9.213, 4.793], [3.894, 3.385, 4.039], [6.312, 6.095, 4.624], [6.936, 6.454, 10.719], [3.63, 10.829, 0.447], [6.057, 0.725, 9.252], [2.951, 8.924, 7.274], [4.849, 9.284, 4.023], [10.465, 0.361, 6.776]], "W": [[10.228, 5.455, 7.376], [6.698, 4.24, 7.705], [5.626, 3.259, 1.014], [10.796, 3.033, 2.288], [2.243, 1.418, 8.965]]}}, "run_times": ["r²SCAN response to a field in our DFT code, 4 runs (99 to 101 atoms): 32 to 42 s each on one H100."]}